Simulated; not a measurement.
{"film": "amorphous Ga–Zn oxide (Ga:Zn = 5:1)", "defect": "one added H", "series": "Added H atoms in amorphous Ga–Zn oxide (Ga:Zn = 5:1), from site to site", "method": "Plane-wave PAW DFT in our DFT code, at the one k-point (¼, ¼, ¼) and at the film's own fixed lattice. r²SCAN found the structures, with the middle of a smooth cutoff at 330 eV in the searches and then at 540 eV. HSE06, DD-PBE0 and HISS are single points at those structures, at 510 eV. DD-PBE0 has 1/ε∞ = 0.309 of exact exchange, by the film's calculated ε∞, and HISS is a double range-separated hybrid. An even number of electrons was relaxed without spin, and then tested for a lower magnetic state in r²SCAN, but in the hybrids only at saddles with a narrow gap. \"HSE06, relaxed\" is no single point, but has each structure converged again in HSE06. At each charge DFT relaxed starting structures about the site, and for a full shell that stayed there a learned potential proposed more. The lowest form at the site was taken, which needn't be the lowest in the cell. Where hops were searched, it then settled, step by step, into any lower minimum that it reaches with its electrons kept, either over less than 0.2 eV or, if that minimum is no hop away, by a way no higher than its lowest hop. Values are for the settled form unless they say otherwise. H was searched throughout one sphere, of radius 3.5 Å about an O, so its forms lie at different places. At +1 it's a hydroxyl. At −1 it was searched as H⁻ on metal, and separately as a hydroxyl beside two electrons that metals trap within 4.2 Å of the H, and a level takes the lower of those in each method unless it says otherwise. That second search mostly began by drawing two metals together as the O between them made way. It had no learned potential, hops or settling, so how fast its form arises is unknown, and charge 0 wasn't started from it. A hop moves an O or H by over 1.5 Å to another site, or changes what an H is bonded to. It keeps any trapped electrons at every minimum and saddle on its way, and in r²SCAN has a barrier back of at least 0.15 eV. Its barrier is r²SCAN's highest saddle over the start, with no zero-point energy or correction for images. Where it has several, those within 0.1 eV of that one were tested too, and some lower ones, as where its prefactor is large. Its rate adds the waiting time over any of them that lengthens the wait by a quarter or more in some method. An untested one may still be the slowest. A rate is along that one way, and counts no time in any minimum but the start. A hop's end may fall further. A single hop may be undone, so these aren't the activation energies of diffusion. Climbing-image nudged elastic bands (NEBs) ran towards the likeliest neighbouring minima. A saddle was sought at each hump, and any that converged was relaxed down both sides, until saddles, or NEBs with no hump, joined the two ends, or a few rounds had run. The lowest hops found are given, with each sort of end in turn. Rates are from harmonic transition-state theory with quantum modes and no thermal expansion, times Skodje and Truhlar's tunnelling factor for a parabolic barrier. A prefactor is one saddle's rate divided by exp(−barrier/kT), so it includes the zero-point energy, which the barrier leaves out. Every method's rate has r²SCAN's prefactor, in which any other mode within 15 cm⁻¹ of zero counts as 15. The modes are the whole cell's, at the lower cutoff. Structures and charges are r²SCAN's. In, Ga and Zn count as bonded to O within 2.65, 2.35 and 2.5 Å, and to H within 2.45, 2.2 and 2.25. A bond to O is broken or made if it passes that by 0.15 Å on both sides. Coordinates are in Å from the O, the vacant site, the H or the middle of two H.", "film's_making": "The film is modelled by 8 cubic, periodic and stoichiometric cells of 174 atoms, with no surface and no hydrogen of their own. A learned potential cooled each from a melt, at 10 K/ps from 1,900 to 700 K, at no pressure. r²SCAN relaxed the cells to zero pressure, though a cube keeps a shear stress of about 1 GPa, and aged them: it put a vacancy (neutral, and +2) or a proton at each O, or a hydride beside each metal atom, relaxed, undid that and relaxed again, and kept any form that was over 0.04 eV lower with no O–O or metal–metal bond. A wider search can still find lower ones. A sputtered or ALD film isn't made so, and its structure may differ.", "known_errors": "At 34 sites r²SCAN's search was repeated with twice the effort and another seed. Of their 50 lowest barriers, 37 stayed within 0.05 eV. The rest moved by a median of 24%, and three several-fold, mostly as the defect began in another form. At the full cutoff and with opposite finite differences, 12 hops' r²SCAN prefactors moved by 0.08 of a decade (root mean square; 20%), but the harmonic approximation itself wasn't tested. Converged again in cells eight times as large, in r²SCAN at the lower cutoff, 61 barriers moved by 0.10 eV (root mean square; 12% of their mean), and most where the defect rearranges the film widely. Nine more had saddles whose filled level lay over r²SCAN's conduction edge or within 0.3 eV of it, and at least four of those ionised. Even with their electrons kept at the defect, the nine fell by 25% on average (17% in HSE06 at those structures), and two by over 75%. At the same structures, 31 r²SCAN barriers differed in VASP by 0.05 eV (root mean square; 6%). Against the RPA at the same structures, 36 barriers of defects with H were on average 12% lower in r²SCAN, and 7 to 8% in HSE06 and DD-PBE0, while HISS's scattered by 12%. For 24 of bare vacancies, the root mean square difference was 5% in HSE06 and DD-PBE0, 10% in r²SCAN and 14% in HISS. ", "lab_check": "We found no measurement of single hops in a film, or of H⁻'s, so only H⁺'s long-range diffusion was tested. For H⁺ in crystalline In₂O₃, HSE06's diffusivity at 450 °C was 6 times the measured one, within our bar of 30 times, but its activation energy was 44% (0.21 eV) too high, which misses our bar of 25%. In amorphous InGaZnO₄, HSE06's diffusivity (a geometric mean of eight cells) was off from four measured ones by a factor of 12 (from the logarithms' root mean square), within the bar of 30, being about 12 times too low at 100 °C and 19 times too high at 400. Its activation energy was 54% (0.44 eV) over the slope through those four, which misses the bar of 25%, and the other methods' were 46 to 68% over. The search was widened after the first comparison, in which HSE06 had a factor of 14 and 61%. The four are from one study, by way of a later paper's figure, of films rich in H whose ratio we took to be 1:1:1, and don't lie on one line: deuterium's slope up to 200 °C is 0.89 eV, and H's from 300 °C is 1.29. In crystalline ZnO, where we set no bar as measured slopes disagree, HSE06's diffusivity at 300 °C was about 85 times two measured ones, which traps may lower. Models of films' anneals and transistors' drift that were built on like calculations have missed their tests against measurements.", "cell": {"atoms": "Ga60 Zn12 O102", "side_Å": 12.78, "film's_density_g/cm³": 5.2}, "site": "cell 4, site 169, an O that was chosen at random, apart from its cell's others, but its defect then led to a lower form of the cell, in which it needn't be a typical one", "charges": [{"charge": "+1", "start": {"hydrogen_is": "a hydroxyl", "hydrogen": [{"nearest_O_Å": 0.997, "next_O_Å": 1.57, "between_those_O_Å": 2.56, "nearest_O's_metals": "Ga at 1.88 Å (4 O), Ga at 1.91 Å (5 O)", "Bader_charge_e": 0.65}]}, "search": "17 relaxations at neighbouring places, 32 NEBs and 32 saddles", "hops": [{"hop": "the proton moves to another O", "saddles_on_the_way": 2, "at_the_highest": "a rearrangement on the way", "H_moves_Å": [1.73], "film's_change": {"furthest_move": "Ga by 1.17 Å", "move_over_0.5_Å": "1 Ga and 3 O", "bonds_broken": "1 Ga–O and 1 Zn–O", "bonds_made": "2 Ga–O and 1 Zn–O"}, "saddle": {"its_unstable_mode_moves_most": "O", "hydrogen": [{"nearest_O_Å": 0.966, "next_O_Å": 2.2, "between_those_O_Å": 2.56, "nearest_O's_metals": "Ga at 1.85 Å (5 O), Ga at 2.00 Å (6 O), Ga at 2.07 Å (5 O)", "Bader_charge_e": 0.62}], "moving_O's_metals": "Ga at 1.86 Å (4 O), Ga at 1.89 Å (4 O), Ga at 2.23 Å (6 O)", "atoms_within_3.5_Å_of_the_moving_O_xyz": "O 0.00 0.00 0.00; Ga 1.75 0.59 0.24; Ga -0.67 1.06 -1.41; Ga -1.49 -1.61 -0.41; O -1.59 -0.38 -2.03; Zn -1.31 0.49 2.20; O -2.10 -1.03 1.23; O 1.37 2.36 -0.21; O 2.25 0.39 2.02; O -1.28 2.69 -0.77; O 2.97 -0.32 -0.77; O -0.41 -3.13 0.50; O 0.49 1.77 -2.79; O -0.78 -2.80 -1.85; Zn -0.04 3.36 0.78; O 0.17 -1.63 3.04", "imaginary_wavenumber_cm⁻¹": 68}, "end": {"hydrogen_is": "a hydroxyl", "hydrogen": [{"nearest_O_Å": 0.964, "next_O_Å": 2.31, "between_those_O_Å": 2.53, "nearest_O's_metals": "Ga at 1.88 Å (5 O), Ga at 2.01 Å (5 O), Ga at 2.10 Å (5 O)", "Bader_charge_e": 0.62}]}, "end_over_the_start_eV": {"r²SCAN": 0.24, "HSE06": 0.29, "DD-PBE0": 0.3, "HISS": 0.34, "HSE06, relaxed": 0.29}, "barrier_eV": {"r²SCAN": 0.53, "HSE06": 0.61, "DD-PBE0": 0.65, "HISS": 0.76, "HSE06, relaxed": 0.61}, "barrier's_range_across_methods": {"eV": 0.23, "percent_of_their_mean": 36}, "zero-point_change_eV": -0.04, "other_saddles_that_slow_it": [{"over_r²SCAN's_highest_eV": {"r²SCAN": -0.04, "HSE06": -0.09, "DD-PBE0": -0.11, "HISS": -0.19}, "imaginary_wavenumber_cm⁻¹": 94, "zero-point_change_eV": -0.04, "prefactor_THz": {"100 °C": 15.0, "250 °C": 12.0, "400 °C": 11.0}}], "rates": {"100 °C": {"prefactor_THz": 27.0, "log10_of_the_rate_per_second": {"r²SCAN": 6.1, "HSE06": 5.2, "DD-PBE0": 4.6, "HISS": 3.2, "HSE06, relaxed": 5.2}, "range_in_decades": 2.9, "H's_rate_over_D's": 0.9}, "250 °C": {"prefactor_THz": 25.0, "log10_of_the_rate_per_second": {"r²SCAN": 8.0, "HSE06": 7.5, "DD-PBE0": 7.1, "HISS": 6.1, "HSE06, relaxed": 7.4}, "range_in_decades": 1.9, "H's_rate_over_D's": 1.0}, "400 °C": {"prefactor_THz": 26.0, "log10_of_the_rate_per_second": {"r²SCAN": 9.1, "HSE06": 8.7, "DD-PBE0": 8.4, "HISS": 7.7, "HSE06, relaxed": 8.7}, "range_in_decades": 1.4, "H's_rate_over_D's": 1.0}}, "notes": ["Its rates, and H's over D's (in r²SCAN), count the other saddle given too, while the barrier and the prefactor beside them are those of r²SCAN's highest alone. A height over it is from single points at both saddles, as the search left them, with spin tested only at a narrow gap. Relaxed HSE06 takes HSE06's."]}, {"hop": "the proton moves to another O", "saddles_on_the_way": 3, "H_moves_Å": [2.23], "film's_change": {"furthest_move": "Ga by 1.52 Å", "move_over_0.5_Å": "3 Ga, 6 O and 3 Zn", "bonds_broken": "4 Ga–O and 2 Zn–O", "bonds_made": "4 Ga–O and 3 Zn–O"}, "saddle": {"its_unstable_mode_moves_most": "H", "hydrogen": [{"nearest_O_Å": 1.194, "next_O_Å": 1.33, "between_those_O_Å": 2.5, "nearest_O's_metals": "Ga at 1.95 Å (4 O), Ga at 1.98 Å (5 O), Zn at 2.12 Å (5 O)", "Bader_charge_e": 0.63}], "atoms_within_3.5_Å_of_the_moving_H_xyz": "H 0.00 0.00 0.00; O 0.73 0.27 -0.91; O -0.52 -0.15 1.22; Ga 2.43 -0.06 -0.02; Ga 0.88 0.47 2.30; Zn 0.34 2.35 -0.79; O 1.16 1.94 1.16; O 2.20 -0.61 1.69; Ga 1.28 -0.85 -2.44; Ga -2.07 0.17 2.11; O -1.72 2.60 -1.04; O 2.81 -1.35 -1.29; O 0.48 -2.54 -2.35", "imaginary_wavenumber_cm⁻¹": 1028}, "end": {"hydrogen_is": "a hydroxyl", "hydrogen": [{"nearest_O_Å": 0.993, "next_O_Å": 1.97, "between_those_O_Å": 2.86, "nearest_O's_metals": "Ga at 1.97 Å (5 O), Ga at 2.01 Å (4 O), Zn at 2.17 Å (5 O)", "Bader_charge_e": 0.64}]}, "end_over_the_start_eV": {"r²SCAN": 1.03, "HSE06": 1.23, "DD-PBE0": 1.34, "HISS": 1.55, "HSE06, relaxed": 1.22}, "barrier_eV": {"r²SCAN": 1.2, "HSE06": 1.42, "DD-PBE0": 1.58, "HISS": 1.83, "HSE06, relaxed": 1.42}, "barrier's_range_across_methods": {"eV": 0.64, "percent_of_their_mean": 43}, "zero-point_change_eV": -0.23, "rates": {"100 °C": {"prefactor_THz": 300000.0, "log10_of_the_rate_per_second": {"r²SCAN": 1.3, "HSE06": -1.7, "DD-PBE0": -3.8, "HISS": -7.3, "HSE06, relaxed": -1.7}, "range_in_decades": 8.6, "H's_rate_over_D's": 3.2}, "250 °C": {"prefactor_THz": 77000.0, "log10_of_the_rate_per_second": {"r²SCAN": 5.4, "HSE06": 3.2, "DD-PBE0": 1.7, "HISS": -0.8, "HSE06, relaxed": 3.2}, "range_in_decades": 6.1, "H's_rate_over_D's": 2.4}, "400 °C": {"prefactor_THz": 39000.0, "log10_of_the_rate_per_second": {"r²SCAN": 7.6, "HSE06": 6.0, "DD-PBE0": 4.8, "HISS": 2.9, "HSE06, relaxed": 6.0}, "range_in_decades": 4.8, "H's_rate_over_D's": 2.0}}, "notes": ["Its prefactor is unusually large, as the modes are much softer at the saddle. The harmonic rate may be too high, or another of its saddles may limit it."]}, {"hop": "the proton moves to another O", "saddles_on_the_way": 2, "H_moves_Å": [1.84], "film's_change": {"furthest_move": "O by 0.69 Å", "move_over_0.5_Å": "2 O and 3 Ga", "bonds_broken": "2 Ga–O", "bonds_made": "1 Ga–O"}, "saddle": {"its_unstable_mode_moves_most": "H", "hydrogen": [{"nearest_O_Å": 1.03, "next_O_Å": 1.6, "between_those_O_Å": 2.53, "nearest_O's_metals": "Ga at 1.81 Å (4 O), Ga at 1.93 Å (5 O)", "Bader_charge_e": 0.63}], "atoms_within_3.5_Å_of_the_moving_H_xyz": "H 0.00 0.00 0.00; O 0.75 -0.66 0.26; O -0.54 1.51 0.00; Ga 0.33 -0.01 2.03; Ga 1.62 -0.40 -1.30; O -1.41 -0.84 1.48; O 0.18 0.14 -2.33; Zn -0.88 1.69 -1.92; Ga 0.65 2.72 0.56; O 1.51 1.55 1.90; O 3.02 0.72 -1.31; O 1.28 -1.57 2.71; Ga -3.04 0.01 1.55", "imaginary_wavenumber_cm⁻¹": 324}, "end": {"hydrogen_is": "a hydroxyl", "hydrogen": [{"nearest_O_Å": 0.973, "next_O_Å": 2.01, "between_those_O_Å": 2.93, "nearest_O's_metals": "Ga at 1.84 Å (4 O), Zn at 2.05 Å (4 O)", "Bader_charge_e": 0.6}]}, "end_over_the_start_eV": {"r²SCAN": 0.18, "HSE06": 0.21, "DD-PBE0": 0.21, "HISS": 0.19, "HSE06, relaxed": 0.21}, "barrier_eV": {"r²SCAN": 1.31, "HSE06": 1.37, "DD-PBE0": 1.4, "HISS": 1.42, "HSE06, relaxed": 1.37}, "barrier's_range_across_methods": {"eV": 0.12, "percent_of_their_mean": 8}, "zero-point_change_eV": -0.06, "rates": {"100 °C": {"prefactor_THz": 210.0, "log10_of_the_rate_per_second": {"r²SCAN": -3.4, "HSE06": -4.1, "DD-PBE0": -4.6, "HISS": -4.9, "HSE06, relaxed": -4.2}, "range_in_decades": 1.6, "H's_rate_over_D's": 1.4}, "250 °C": {"prefactor_THz": 160.0, "log10_of_the_rate_per_second": {"r²SCAN": 1.6, "HSE06": 1.0, "DD-PBE0": 0.7, "HISS": 0.5, "HSE06, relaxed": 1.0}, "range_in_decades": 1.1, "H's_rate_over_D's": 1.4}, "400 °C": {"prefactor_THz": 140.0, "log10_of_the_rate_per_second": {"r²SCAN": 4.3, "HSE06": 3.9, "DD-PBE0": 3.7, "HISS": 3.5, "HSE06, relaxed": 3.9}, "range_in_decades": 0.9, "H's_rate_over_D's": 1.3}}}]}, {"charge": "−1", "start": {"hydrogen_is": "H on metal", "hydrogen": [{"nearest_O_Å": 2.404, "its_metals": "Ga at 1.55 Å (4 O), Ga at 2.05 Å (4 O)", "Bader_charge_e": -0.42}]}, "search": "22 relaxations at neighbouring places, 17 NEBs and 21 saddles", "ionising": "It can give electrons to the conduction band, as it becomes a hydroxyl. In r²SCAN the lowest such way found has its top 2.41 eV over the start. That is only an upper bound, and has no rate, since the band lies well over its true edge at this k-point.", "hops": [{"hop": "H moves among the metals", "saddles_on_the_way": 2, "H_moves_Å": [3.0], "film's_change": {"furthest_move": "O by 1.71 Å", "move_over_0.5_Å": "5 O and 1 Ga", "bonds_broken": "3 Ga–O", "bonds_made": "3 Ga–O and 1 Zn–O"}, "saddle": {"its_unstable_mode_moves_most": "H", "hydrogen": [{"nearest_O_Å": 2.466, "its_metals": "Ga at 1.64 Å (4 O)", "Bader_charge_e": -0.45}], "atoms_within_3.5_Å_of_the_moving_H_xyz": "H 0.00 0.00 0.00; Ga 1.45 0.67 0.35; Ga 0.87 0.19 -2.17; O 1.06 1.87 -1.20; O 2.32 -0.48 -1.00; O -1.21 -0.01 2.38; O 1.64 0.09 2.18; O 0.05 -1.58 -2.30; O 0.21 2.39 1.57; Ga 0.27 1.03 2.84; Zn -0.35 3.11 -0.87", "imaginary_wavenumber_cm⁻¹": 102}, "end": {"hydrogen_is": "H on metal", "hydrogen": [{"nearest_O_Å": 2.467, "its_metals": "Ga at 1.56 Å (4 O)", "Bader_charge_e": -0.4}]}, "end_over_the_start_eV": {"r²SCAN": 0.56, "HSE06": 0.62, "DD-PBE0": 0.65, "HISS": 0.69, "HSE06, relaxed": 0.62}, "barrier_eV": {"r²SCAN": 1.22, "HSE06": 1.28, "DD-PBE0": 1.31, "HISS": 1.35, "HSE06, relaxed": 1.28}, "barrier's_range_across_methods": {"eV": 0.14, "percent_of_their_mean": 10}, "zero-point_change_eV": -0.08, "other_saddles_that_slow_it": [{"over_r²SCAN's_highest_eV": {"r²SCAN": -0.07, "HSE06": -0.09, "DD-PBE0": -0.1, "HISS": -0.16}, "imaginary_wavenumber_cm⁻¹": 134, "zero-point_change_eV": -0.05, "prefactor_THz": {"100 °C": 330.0, "250 °C": 300.0, "400 °C": 290.0}}], "rates": {"100 °C": {"prefactor_THz": 900.0, "log10_of_the_rate_per_second": {"r²SCAN": -1.6, "HSE06": -2.4, "DD-PBE0": -2.8, "HISS": -3.3, "HSE06, relaxed": -2.4}, "range_in_decades": 1.7, "H's_rate_over_D's": 1.3}, "250 °C": {"prefactor_THz": 640.0, "log10_of_the_rate_per_second": {"r²SCAN": 2.9, "HSE06": 2.4, "DD-PBE0": 2.1, "HISS": 1.7, "HSE06, relaxed": 2.4}, "range_in_decades": 1.2, "H's_rate_over_D's": 1.2}, "400 °C": {"prefactor_THz": 540.0, "log10_of_the_rate_per_second": {"r²SCAN": 5.4, "HSE06": 5.0, "DD-PBE0": 4.8, "HISS": 4.6, "HSE06, relaxed": 5.0}, "range_in_decades": 0.9, "H's_rate_over_D's": 1.1}}, "notes": ["Its rates, and H's over D's (in r²SCAN), count the other saddle given too, while the barrier and the prefactor beside them are those of r²SCAN's highest alone. A height over it is from single points at both saddles, as the search left them, with spin tested only at a narrow gap. Relaxed HSE06 takes HSE06's."]}, {"hop": "from H on metal to a hydroxyl", "saddles_on_the_way": 1, "H_moves_Å": [2.95], "film's_change": {"furthest_move": "O by 0.63 Å", "move_over_0.5_Å": "1 O", "bonds_broken": "1 Ga–O", "bonds_made": "1 Zn–O"}, "saddle": {"its_unstable_mode_moves_most": "H", "hydrogen": [{"nearest_O_Å": 1.175, "next_O_Å": 2.25, "between_those_O_Å": 2.73, "nearest_O's_metals": "Ga at 1.93 Å (4 O), Ga at 1.94 Å (5 O), Ga at 2.23 Å (5 O)", "Bader_charge_e": 0.25}], "atoms_within_3.5_Å_of_the_moving_H_xyz": "H 0.00 0.00 0.00; O -0.13 -0.31 1.13; Ga -0.35 0.22 -1.86; Ga -1.68 0.70 0.58; Ga 0.92 -1.87 0.64; O 2.11 -0.68 -0.40; O 1.23 1.30 -2.27; O 0.03 2.57 1.39; O -1.95 2.15 -0.60; O 0.36 -2.88 -0.78; Ga 2.63 0.91 -1.13; O -3.11 -0.44 0.11; O -2.10 1.12 2.35; O 0.16 -1.07 -3.18; O 0.20 -2.48 2.28; Ga 0.06 -0.92 3.27; Ga -0.67 3.35 -0.15", "imaginary_wavenumber_cm⁻¹": 1031}, "end": {"hydrogen_is": "a hydroxyl", "hydrogen": [{"nearest_O_Å": 0.985, "next_O_Å": 1.81, "between_those_O_Å": 2.71, "nearest_O's_metals": "Ga at 1.95 Å (5 O), Ga at 1.99 Å (5 O), Ga at 2.20 Å (4 O)", "Bader_charge_e": 0.62}], "trapped_electrons": {"of_the_highest_filled_level": "Ga with 3 O has 26% (and gains 0.77 e), Ga with 4 O has 15% (and gains 0.42 e)", "closest_of_those_metals": "Ga–Ga at 2.43 Å, against 2.93 in the perfect film"}}, "end_over_the_start_eV": {"r²SCAN": 0.34, "HSE06": 0.34, "DD-PBE0": 0.41, "HISS": 0.51, "HSE06, relaxed": 0.34}, "barrier_eV": {"r²SCAN": 1.72, "HSE06": 1.78, "DD-PBE0": 1.87, "HISS": 2.03, "HSE06, relaxed": 1.78}, "barrier's_range_across_methods": {"eV": 0.3, "percent_of_their_mean": 16}, "zero-point_change_eV": -0.13, "rates": {"100 °C": {"prefactor_THz": 13000.0, "log10_of_the_rate_per_second": {"r²SCAN": -7.2, "HSE06": -7.9, "DD-PBE0": -9.2, "HISS": -11.2, "HSE06, relaxed": -7.9}, "range_in_decades": 4.1, "H's_rate_over_D's": 3.1}, "250 °C": {"prefactor_THz": 4800.0, "log10_of_the_rate_per_second": {"r²SCAN": -0.9, "HSE06": -1.4, "DD-PBE0": -2.4, "HISS": -3.8, "HSE06, relaxed": -1.5}, "range_in_decades": 2.9, "H's_rate_over_D's": 2.1}, "400 °C": {"prefactor_THz": 3200.0, "log10_of_the_rate_per_second": {"r²SCAN": 2.6, "HSE06": 2.2, "DD-PBE0": 1.5, "HISS": 0.3, "HSE06, relaxed": 2.2}, "range_in_decades": 2.3, "H's_rate_over_D's": 1.8}}, "notes": ["Its prefactor is unusually large, as the modes are much softer at the saddle. The harmonic rate may be too high."]}]}], "note_on_the_runs": "A run of rough relaxations has up to four, with the time of all and the steps of the longest.", "run_times": ["rough r²SCAN relaxations of a search, in our DFT code, 23 runs (175 atoms): 160 to 2,466 s each on 4 vCPUs (AMD EPYC, Intel Xeon).", "rough r²SCAN bands, with their saddles and descents, in our DFT code, 64 runs (175 atoms): 216 to 6,816 s each on 4 vCPUs (AMD EPYC, Intel Xeon).", "rough r²SCAN relaxations of a search, in our DFT code, 11 runs (175 atoms): 14 to 28 s each on one H100.", "rough r²SCAN bands, with their saddles and descents, in our DFT code, 53 runs (175 atoms): 14 to 90 s each on one H100.", "rough r²SCAN bands, with their saddles and descents, in our DFT code, 35 runs (175 atoms): 125 to 7,274 s each on 8 vCPUs (AMD EPYC, Intel Xeon).", "r²SCAN saddle search and single point, in our DFT code, 4 runs (175 atoms): 257 to 2,497 s each on 8 vCPUs (AMD EPYC, Intel Xeon).", "single points in HSE06, DD-PBE0, HISS, with the search for lower states, in our DFT code, 10 runs (175 atoms): 38 to 60 s each on one H100.", "HSE06 saddle search and single point, in our DFT code, 5 runs (175 atoms): 25 to 29 s each on one H100.", "r²SCAN relaxation and single point, in our DFT code, 3 runs (175 atoms): 219 to 684 s each on 8 vCPUs (AMD EPYC, Intel Xeon).", "HSE06 relaxation and single point, in our DFT code, 5 runs (175 atoms): 21 to 41 s each on one H100.", "the whole cell's rough r²SCAN force constants, by finite differences, in our DFT code, 9 runs (175 atoms): 176 to 213 s each on one H100.", "r²SCAN saddle search and single point, in our DFT code, 2 runs (175 atoms): 14 to 15 s each on one H100.", "r²SCAN relaxation and single point, in our DFT code, 2 runs (175 atoms): 13 to 18 s each on one H100.", "single points in r²SCAN, HSE06, DD-PBE0, HISS, with the search for lower states, in our DFT code, 4 runs (175 atoms): 40 to 62 s each on one H100."]}